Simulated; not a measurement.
{"formula": "Ba(O2)3", "space_group": "C2/c", "property": "magnetic ordering temperature, exchange couplings and magnons", "method": {"name": "r²SCAN linear response, with a classical Monte Carlo", "program": "The DFT code and UppASD 6.0.2", "known_error": "Our tests had too few crystals with such spins to give its error."}, "notes": ["These values belong to the calculated collinear order, which may well not be the real one, and another order would have others.", "The spins are turned slightly, with all the electrons free to relax, and the energy is mapped on E = −Σ J e·e over pairs of unit vectors, so a positive J favours parallel spins.", "The response is on a k-mesh of 125 points, with 152 empty bands and a smearing of 0.05 eV.", "The Curie–Weiss temperature is much rougher than an ordering temperature, and can have the wrong sign where couplings compete.", "An element's sites are numbered as they come in the structure.", "The remaining notes are on the crystal's structure and ground state.", "A crystal with this formula and space group has been made, but this one began from another, predicted structure, and needn't have the same arrangement of atoms.", "Where the moments lie on non-metals, the gap in r²SCAN can be far narrower than a hybrid functional's.", "r²SCAN can choose the wrong magnetic order, or give one to a crystal that really has none."], "caution": "Some of these results are doubtful; see the notes after them.", "structure": {"cell": {"a": 6.618, "b": 11.213, "c": 6.761, "beta": 93.74}, "sites": [["Ba", "4e", 0, 0.1706, 0.25], ["O", "8f", 0.1763, 0.0403, 0.6212], ["O", "8f", 0.1713, 0.263, 0.9373], ["O", "8f", 0.2099, 0.3762, 0.4281]], "relaxed_in": "r²SCAN", "starting_structure": "a calculated one from the Alexandria database"}, "values": {"neel_temperature_K": null}, "ground_state": {"method": "r²SCAN", "program": "dft", "energy_above_hull_meV_per_atom": 99, "magnetic_order": "antiferromagnetic", "kind_of_order_is_decided_in_this_method": false}, "notes_on_the_results": {"notes": ["None of the figures below is given as a value, since its spins lie on molecules or small clusters, whose atoms turn together, and the model takes each atom for a spin of its own.", "In this calculation it is an insulator. That is judged on a k-mesh, between whose points so narrow a gap may close. Its spins are O1 0.76, O2 0.50 and O3 0.70 μB, with what they induce around them.", "The chief couplings in meV, each with the first atom's number of such neighbours and how their spins lie: O1–O3 +530.7 (1 at 1.26 Å, parallel), +6.9 (1 at 3.75 Å, parallel); O2–O2 +246.6 (1 at 1.33 Å, parallel); O1–O1 +35.9 (1 at 2.91 Å, parallel), +1.0 (1 at 3.00 Å, opposed); O2–O3 +0.6 (1 at 3.02 Å, opposed); O3–O3 +3.2 (1 at 3.03 Å, parallel).", "All of one atom's couplings add up to: O1 +574, O2 +249, O3 +546 meV. In such a sum each counts as positive where it favours this order. The model fades them out between 7 and 14 Å, and each sum is of the faded ones, though the chief couplings are given whole. In the model, parallel spins lie 1.5 meV per spin above this order, with the structure held.", "In the model this order is stable against every small turn, so no spiral, canting or other order lies lower.", "In a classical Monte Carlo (UppASD) it is disordered even at a twenty-fifth of the 2160 K of mean field, so no ordering temperature or magnons are given. Its couplings of over a twentieth of the strongest join the spins only into small groups. The Curie–Weiss temperature is +1930 K.", "With the same couplings, quantum spins that all had one S would have mean-field and Curie–Weiss temperatures (S + 1)/S times as large as these classical ones. But the model's moments differ in size, and if the real spins do too, no such factor holds.", "The remaining notes are on the crystal's structure and ground state.", "Started from a learned potential's guess instead, DFT relaxes the crystal into another form, with space group C2/c and 16.90 Å³ per atom, which is 3 meV per atom lower.", "Another structure of this formula, one from the Materials Project in space group Pbca, lies 27 meV per atom below the crystal."]}, "run_times": {"this_property": ["r²SCAN single point (14 atoms, 60 k-points, spin-polarised, light settings): 7 s on 16 vCPUs (AMD EPYC).", "r²SCAN single point with exchange couplings (14 atoms, 5×5×5 k-mesh, spin-polarised): 18 min on 16 vCPUs (AMD EPYC).", "UppASD, classical Heisenberg Monte Carlo temperature scan with the model's ground state and spin waves (12 spins and 3,284 couplings per cell, supercells of some thousands of spins): 6 s on 16 vCPUs (Intel Xeon).", "Together these used 4.9 vCPU-hours."]}}